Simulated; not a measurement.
{"formula": "Al2Si4O11", "space_group": "P-1", "property": "point defect", "of": {"defect": "F on O's site", "site": ["O", "1a", 0, 0, 0]}, "method": {"name": "HSE06 supercell at one k-point, with the atoms held where r²SCAN+rVV10 left them after a search in PBEsol, and corrected for its size", "program": "VASP 6.6.1, with our DFT code for the band gap and the permittivities, and pydefect 0.10.1 for the correction", "known_error": "Twenty donors' levels were 0.13 eV from measured ones on average, but the eight deeper than 0.1 eV were 0.3 off and the worst 1.2."}, "notes": ["Only the nearest neighbours are listed, so longer bonds may be left out.", "The remaining notes are on the crystal's structure and ground state.", "The gap in r²SCAN+rVV10 is typically 20 to 30% too narrow, by our tests."], "caution": "Some of these results are doubtful; see the notes after them.", "values": {"host_band_gap_eV": 6.12, "stable_charges": [1, -1], "transition_levels": [{"charges": "+1/-1", "above_valence_band_eV": 4.9, "below_conduction_band_eV": 1.21}]}, "structure": {"cell": {"a": 5.182, "b": 5.189, "c": 9.364, "alpha": 85.86, "beta": 79.27, "gamma": 61.36}, "sites": [["Al", "2i", 0.1879, 0.1873, -0.0002], ["Si", "2i", 0.2324, 0.5103, 0.7021], ["Si", "2i", 0.4129, 0.137, 0.2993], ["O", "1a", 0, 0, 0], ["O", "2i", 0.0613, 0.2812, 0.3687], ["O", "2i", 0.1163, 0.4895, 0.8749], ["O", "2i", 0.3998, 0.1813, 0.6319], ["O", "2i", 0.461, 0.6432, 0.6755], ["O", "2i", 0.449, 0.0757, 0.1259]], "relaxed_in": "r²SCAN+rVV10", "starting_structure": "a measured one from the Crystallography Open Database"}, "ground_state": {"method": "r²SCAN+rVV10", "program": "our DFT code", "energy_above_hull_meV_per_atom": 56, "magnetic_order": "none"}, "notes_on_the_results": {"notes": ["Charges from +1 to −1 were calculated, in a supercell of 68 atoms whose images lie 10.4 Å apart. There, at one mean-value k-point, away from Γ, VASP relaxed ten defect structures with PBEsol, and then, with r²SCAN+rVV10, the best at each charge that the defect held. A relaxation stops, often at its first step in the second functional, once it is predicted to gain under 4 meV more in the first or 8 meV in the second, and that gain is counted. One that runs out of steps may have up to 50 meV left. The size correction (after Kumagai and Oba) uses a static permittivity of 4.1 to 5.8 by axis. Of three sites it is on the one that is lowest at a charge of +1, by 1.75 and 2.28 eV in PBEsol. Its other charges were started only there, and on another site its levels may differ. Of the six sites that O has, only three were calculated.", "VASP then ran HSE06 on three of the defect's structures and on the perfect cell, with the atoms held. Those are the states that were stable in r²SCAN or might become so, and the hybrid hasn't tested any other charge. The valence-band top is the perfect cell's highest level, moved by r²SCAN's step from its k-point to the true top, and the gap of 6.1 eV is HSE06's by our DFT code.", "As the Fermi level rises through the gap, the defect's charge goes from +1 to −1. (+1/−1) lies 4.90 eV above the valence-band top and 1.21 eV below the conduction-band bottom. It takes more than one electron at once (negative U), and there the charge 0 lies 0.20 eV higher.", "Counting from the valence-band top, the study from r²SCAN+rVV10's energies, in the same gap, has (+1/−1) at 4.85 eV.", "At a charge of +1, it has 2 Al at 1.79 Å, where O had 2 Al at 1.67 Å. At a charge of −1, it has 2 Al at 2.00 to 2.03 Å, where O had 2 Al at 1.67 Å, and lies 1.5 Å off the site.", "HSE06 often makes so wide a gap too narrow, by a few tenths of an eV or, in the widest, by over 2 eV, so levels may lie further from one edge or both than is given, and one just inside the true gap may be missed."]}, "run_times": {"this_property": ["Our DFT code, r²SCAN single point (17 atoms, 60 k-points): 8 s on 4 vCPUs (AMD EPYC).", "Our DFT code, r²SCAN single point (17 atoms, 196 k-points): 7 s on 16 vCPUs (AMD EPYC).", "Our DFT code, r²SCAN single point with band energies, 2 runs (17 atoms): 7 s (60 k-points, bands at 132 k-points) and 7 s (108 k-points, bands at 4 k-points) on 16 vCPUs (AMD EPYC).", "Our DFT code, r²SCAN single point with band energies (17 atoms, 60 k-points, bands at 7 k-points): 7 s on 4 vCPUs (AMD EPYC).", "Our DFT code, HSE06 single point with band energies (17 atoms, 30 k-points, bands at 1 k-point): 54 s on 16 vCPUs (AMD EPYC).", "Our DFT code, r²SCAN DFPT Γ-point phonons, permittivity and Born charges with their ground state (17 atoms, 60 k-points, further k-points of its own for the field's response): 27 s on 16 vCPUs (AMD EPYC).", "pydefect, finite-size charge corrections, 11 runs: 2 to 3 s each on 4 vCPUs, summing to 24 s.", "Its runs, timed or not, include those on the perfect crystal, and the semilocal search for the defect's structures."]}}